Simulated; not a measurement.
{"material": "I4/mmm WSi₂(001) on I4/mcm Mo₅Si₃(100)", "family": "joints between two conductors", "design": {"substrate": "Mo5Si3", "film": "WSi2", "fit": 1}, "method": "One abrupt interface between two stoichiometric slabs in vacuum, at 0 K, with the film strained to the substrate. Indices are on the axes of each space group's standard setting. Each crystal was relaxed beforehand in r²SCAN+rVV10 in VASP. The learned potential PET-MAD ranked its faces and endings, and with D3 chose the arrangement, and but for magnetic metals and some other magnets set the film's thinning and inner displacements and each slab's far face, which DFT holds as they are. r²SCAN+rVV10 in our DFT code (PAW, 480 eV, dipole correction) relaxed up to 6 Å on each side of the interface, and the same atoms of each slab alone, for up to three pairs of endings. The values are those of the pair with the highest work of separation less the cost of its two cuts, which is the potential's less what the bare slabs gain in DFT.", "check_against_measurements": {"summary": "The works were compared with published values for 30 pairs. The 6 pairs of solid elements, whose values rest on estimated surface energies, were 0.27 J/m² off (root mean square), but the 24 of a metal on a carbide, nitride or boride, mostly measured as liquid drops and then raised by 28% (the median by which the solid metals' calculated surface energies exceed their liquids' measured surface tensions), were 1.3 J/m² too high on average, and their differences hardly beat predicting none (1.15 against 1.26 J/m²). The work functions of 41 faces, nearly all of elements, were 0.31 eV off, and 0.11 eV too low on average. Works between other compounds, and the distance, are unchecked. About a fifth of the library was added after this comparison: most of its magnets, ordered alloys and semimetals, every crystal of over 24 atoms, and those with Pr, Nd or a noble gas.", "properties": {"work of separation": {"bar": "missed, with an error in a change of 1.18 J/m², against a bar of 0.45 and 1.44 for predicting no change", "least_change_taken_as_resolved": "1.45 J/m²"}, "contact potential": {"bar": "missed, with an error in a change of 0.41 eV, against a bar of 0.30 and 0.82 for predicting no change", "least_change_taken_as_resolved": "0.45 eV"}}}, "warnings": ["Nothing tests how far the two crystals would react in time, or whether this interface could be grown. Other faces, endings or oxygen contents can give very different values."], "caution": "Some of these results are doubtful; see the notes after them.", "substrate": {"formula": "Mo5Si3", "space_group": "I4/mcm", "lattice_lengths_A": [9.634, 9.634, 4.892], "face": "(100)", "cells_in_the_ending": 1, "outer_planes_before_relaxing": "Mo₂, Mo₂Si₂ at 0.7 Å, Mo₂ at 1.5 Å, Si₂ at 2.4 Å", "on_the_relaxed_bare_face": "each element's outermost atom lies at a depth of 0.0 Å for Mo and 0.2 Å for Si", "bare_work_function_eV": 4.33}, "film": {"formula": "WSi2", "space_group": "I4/mmm", "lattice_lengths_A": [3.204, 3.204, 7.795], "face": "(001)", "cells_in_the_ending": 1, "outer_planes_before_relaxing": "Si, W at 1.3 Å, Si at 2.6 Å", "on_the_relaxed_bare_face": "each element's outermost atom lies at a depth of 0.0 Å for Si and 1.2 Å for W", "note": "The lattice lengths are the unstrained crystal's, and the bare levels the strained film's.", "bare_work_function_eV": 4.56}, "fit": "9 cells of WSi₂(001) on 2 of Mo₅Si₃(100), with [010] along [010], in 94.3 Å² and 177 atoms; the film is strained by +1.8% and +0.2% in the plane and −0.2% along its normal", "values": {"work_of_separation_J_per_m2": 4.34, "shortest_distance_across_A": 2.3, "contact_potential_eV": 0.24}, "standard_errors": {}, "definitions": {"work_of_separation_J_per_m2": "The energy to part the interface into two relaxed slabs, with the film still strained.", "shortest_distance_across_A": "The shortest distance between an atom of the substrate and one of the film.", "contact_potential_eV": "The film's work function less the substrate's, on the bare faces that join."}, "search": ["the learned potential PET-MAD, with D3's dispersion, relaxed 30 placings of 3 pairs of endings, and has a work of separation of 4.37 J/m² for this one", "Mo₅Si₃ ends, before relaxing and in one cell of its face, in Mo₂, Mo₂Si₂ at 0.7 Å, Mo₂ at 1.5 Å, Si₂ at 2.4 Å", "WSi₂ ends, before relaxing and in one cell of its face, in Si, W at 1.3 Å, Si at 2.6 Å"], "other_endings": ["in the same DFT with Mo₅Si₃ ending in Si₂, Mo₂ at 0.5 Å, Mo₂ at 1.0 Å, Si₂ at 1.6 Å, which ranks 0.85 J/m² behind: contact potential −0.04 eV and work of separation 3.51 J/m², with a bare work function of 4.60 eV for Mo₅Si₃ and Si–Si nearest across (its joined cell's furthest atom, of Si, moved 0.81 Å)", "in the same DFT with Mo₅Si₃ ending in Mo₂, Si₂ at 1.0 Å, Mo₂ at 1.9 Å, Mo₂Si₂ at 2.7 Å, which ranks 1.12 J/m² behind: contact potential +0.38 eV and work of separation 3.00 J/m², with a bare work function of 4.18 eV for Mo₅Si₃ and Si–Si nearest across (its joined cell's furthest atom, of Si, moved 1.87 Å; less sure, for a rearranged joined cell)"], "bonding": "shortest distance across 2.30 Å (Si–Mo, the film's atom first); contacts within 1.17 times their covalent radii and 0.7 Å of both atoms' shortest: Si–Mo 29.7 per nm² at 2.30–2.85 Å, Si–Si 3.2 per nm² at 2.35–2.51 Å, W–Mo 3.2 per nm² at 2.68–3.30 Å", "structure": {"cell_A": [[0.0, 9.634, 0.0], [-9.784, 0.0, 0.0], [0.0, 0.0, 38.4]], "symbols": "Si Si Mo Mo Mo Mo Si Si Mo Mo Mo Mo Si Si Mo Mo Si Si Mo Mo Mo Mo Si Si Mo Mo Mo Mo Si Si Mo Mo Si Si Mo Mo Mo Mo Si Si Mo Mo Mo Mo Si Si Mo Mo Si Si Mo Mo Mo Mo Si Si Mo Mo Mo Mo Si Si Mo Mo Si Si Mo Mo Mo Mo Si Si Mo Mo Mo Mo Si Si Mo Mo Si Si Mo Mo Mo Mo Si Si Mo Mo Mo Mo Si Si Mo Mo Si W Si Si W Si Si W Si Si W Si Si W Si Si W Si Si W Si Si W Si Si W Si Si W Si Si W Si Si W Si Si W Si Si W Si Si W Si Si W Si Si W Si Si W Si Si W Si Si W Si Si W Si Si W Si Si W Si Si W Si Si W Si Si W Si Si W Si", "substrate_atoms": 96, "positions_from_the_learned_potential_A": [[-2.46, 1.57, 6.62], [-4.89, 8.07, 6.62], [-2.44, 4.0, 7.32], [-4.89, 5.63, 7.32], [-0.0, 0.71, 7.72], [-2.45, 8.92, 7.72], [-9.78, 3.2, 8.09], [-2.45, 6.43, 8.1], [-9.78, 7.47, 9.09], [-2.44, 2.17, 9.09], [-1.22, 4.82, 9.8], [-3.67, 4.82, 9.8], [-1.22, 0.0, 9.82], [-3.67, 0.0, 9.82], [-4.89, 2.19, 10.53], [-2.44, 7.45, 10.53], [-4.89, 6.43, 11.43], [-2.45, 3.2, 11.43], [-4.89, 8.89, 11.95], [-2.45, 0.74, 11.95], [-2.45, 5.56, 12.45], [-0.0, 4.08, 12.45], [-2.45, 8.02, 13.0], [-0.0, 1.61, 13.0], [-2.45, 2.66, 13.87], [-0.0, 6.97, 13.87], [-3.67, 0.0, 14.61], [-1.22, 0.0, 14.61], [-3.67, 4.82, 14.61], [-1.22, 4.82, 14.61], [-2.45, 6.96, 15.35], [-4.89, 2.67, 15.36], [-2.45, 1.63, 16.24], [-4.89, 8.01, 16.23], [-2.46, 4.09, 16.8], [-4.88, 5.54, 16.8], [-9.77, 0.78, 17.21], [-2.44, 8.89, 17.22], [-9.78, 3.21, 17.83], [-2.47, 6.41, 17.86], [-9.76, 7.47, 18.57], [-2.44, 2.24, 18.7], [-1.21, 4.81, 19.47], [-3.67, 4.81, 19.63], [-1.18, 0.1, 19.31], [-3.67, 9.63, 19.34], [-5.0, 1.91, 20.06], [-2.33, 7.72, 20.06], [-7.35, 1.57, 6.62], [-9.78, 8.07, 6.62], [-7.33, 4.0, 7.32], [-9.78, 5.63, 7.32], [-4.9, 0.71, 7.72], [-7.34, 8.92, 7.72], [-4.88, 3.2, 8.09], [-7.34, 6.43, 8.1], [-4.89, 7.47, 9.09], [-7.33, 2.17, 9.09], [-6.11, 4.82, 9.8], [-8.56, 4.82, 9.8], [-6.12, 0.0, 9.82], [-8.56, 0.0, 9.82], [-9.78, 2.19, 10.53], [-7.34, 7.45, 10.53], [-9.78, 6.43, 11.43], [-7.34, 3.2, 11.43], [-9.78, 8.89, 11.95], [-7.34, 0.74, 11.95], [-7.34, 5.56, 12.45], [-4.89, 4.08, 12.45], [-7.34, 8.02, 13.0], [-4.89, 1.61, 13.0], [-7.34, 2.66, 13.87], [-4.89, 6.97, 13.87], [-8.56, 0.0, 14.61], [-6.12, 0.0, 14.61], [-8.56, 4.82, 14.61], [-6.12, 4.82, 14.61], [-7.33, 6.95, 15.34], [-0.0, 2.68, 15.34], [-7.33, 1.61, 16.19], [-0.01, 8.02, 16.19], [-7.33, 4.09, 16.79], [-0.01, 5.54, 16.79], [-4.9, 0.74, 17.22], [-7.35, 8.85, 17.21], [-4.86, 3.22, 17.86], [-7.34, 6.42, 17.83], [-4.9, 7.39, 18.69], [-7.37, 2.16, 18.57], [-6.13, 4.82, 19.47], [-8.56, 4.82, 19.49], [-6.16, 9.53, 19.31], [-8.56, 9.63, 19.33], [-0.02, 2.18, 20.2], [-7.32, 7.45, 20.19], [-8.56, 3.21, 31.78], [-0.41, 1.61, 30.53], [-8.57, 3.21, 29.28], [-0.41, 1.6, 27.98], [-8.57, 3.21, 26.7], [-0.4, 1.62, 25.41], [-8.55, 3.2, 23.96], [-0.48, 1.57, 22.84], [-7.46, 3.04, 20.95], [-8.56, 6.42, 31.78], [-0.41, 4.82, 30.53], [-8.57, 6.42, 29.28], [-0.41, 4.82, 27.98], [-8.57, 6.42, 26.7], [-0.39, 4.8, 25.37], [-8.58, 6.43, 23.96], [-0.41, 4.77, 22.77], [-9.66, 6.6, 20.95], [-8.56, 9.63, 31.78], [-0.41, 8.03, 30.53], [-8.57, 9.63, 29.28], [-0.41, 8.03, 27.98], [-8.57, 0.0, 26.7], [-0.4, 8.01, 25.42], [-8.57, 9.63, 24.12], [-0.49, 8.06, 22.88], [-8.57, 0.0, 21.68], [-5.3, 3.21, 31.78], [-6.94, 1.61, 30.53], [-5.3, 3.21, 29.28], [-6.94, 1.6, 27.98], [-5.31, 3.21, 26.7], [-6.95, 1.62, 25.42], [-5.35, 3.23, 24.13], [-6.86, 1.57, 22.87], [-5.15, 3.59, 21.64], [-5.3, 6.42, 31.78], [-6.94, 4.82, 30.53], [-5.3, 6.42, 29.28], [-6.94, 4.82, 27.98], [-5.31, 6.42, 26.7], [-6.96, 4.83, 25.37], [-5.32, 6.43, 24.07], [-6.93, 4.86, 22.77], [-5.03, 6.55, 21.29], [-5.3, 9.63, 31.78], [-6.94, 8.03, 30.53], [-5.3, 9.63, 29.28], [-6.94, 8.03, 27.98], [-5.31, 0.0, 26.7], [-6.95, 8.01, 25.4], [-5.28, 9.61, 24.14], [-6.87, 8.07, 22.84], [-5.22, 9.59, 21.63], [-2.04, 3.21, 31.78], [-3.67, 1.61, 30.53], [-2.04, 3.21, 29.28], [-3.67, 1.6, 27.98], [-2.05, 3.21, 26.7], [-3.68, 1.62, 25.42], [-2.03, 3.2, 24.07], [-3.68, 1.63, 22.89], [-2.29, 3.09, 21.3], [-2.04, 6.42, 31.78], [-3.67, 4.82, 30.53], [-2.04, 6.42, 29.28], [-3.67, 4.82, 27.98], [-2.05, 6.42, 26.7], [-3.67, 4.82, 25.45], [-2.0, 6.4, 24.13], [-3.68, 4.82, 22.97], [-2.19, 6.04, 21.64], [-2.04, 9.63, 31.78], [-3.67, 8.03, 30.53], [-2.04, 9.63, 29.28], [-3.67, 8.03, 27.98], [-2.05, 0.0, 26.7], [-3.67, 8.01, 25.42], [-2.07, 0.02, 24.14], [-3.67, 8.01, 22.89], [-2.13, 0.04, 21.63]], "relaxed_positions_A": [[-2.46, 1.57, 6.62], [-4.89, 8.07, 6.62], [-2.44, 4.0, 7.32], [-4.89, 5.63, 7.32], [-0.0, 0.71, 7.72], [-2.45, 8.92, 7.72], [-9.78, 3.2, 8.09], [-2.45, 6.43, 8.1], [-9.78, 7.47, 9.09], [-2.44, 2.17, 9.09], [-1.22, 4.82, 9.8], [-3.67, 4.82, 9.8], [-1.22, 0.0, 9.82], [-3.67, 0.0, 9.82], [-4.89, 2.19, 10.53], [-2.44, 7.45, 10.53], [-4.89, 6.43, 11.43], [-2.45, 3.2, 11.43], [-4.89, 8.89, 11.95], [-2.45, 0.74, 11.95], [-2.45, 5.56, 12.45], [0.0, 4.08, 12.45], [-2.45, 8.02, 13.0], [0.0, 1.61, 13.0], [-2.45, 2.66, 13.87], [0.0, 6.97, 13.87], [-3.67, 0.0, 14.61], [-1.22, 0.0, 14.61], [-3.67, 4.82, 14.61], [-1.22, 4.82, 14.61], [-2.44, 6.97, 15.36], [-4.89, 2.67, 15.36], [-2.46, 1.62, 16.24], [-4.88, 8.02, 16.24], [-2.48, 4.1, 16.78], [-4.86, 5.53, 16.78], [-9.78, 0.82, 17.2], [-2.44, 8.87, 17.23], [-9.75, 3.24, 17.88], [-2.49, 6.4, 17.89], [-9.76, 7.49, 18.56], [-2.43, 2.27, 18.71], [-1.22, 4.82, 19.48], [-3.67, 4.82, 19.69], [-1.18, 0.12, 19.33], [-3.67, 9.63, 19.36], [-5.04, 1.89, 20.11], [-2.3, 7.74, 20.11], [-7.35, 1.57, 6.62], [-9.78, 8.07, 6.62], [-7.33, 4.0, 7.32], [-9.78, 5.63, 7.32], [-4.9, 0.71, 7.72], [-7.34, 8.92, 7.72], [-4.88, 3.2, 8.09], [-7.34, 6.43, 8.1], [-4.89, 7.47, 9.09], [-7.33, 2.17, 9.09], [-6.11, 4.82, 9.8], [-8.56, 4.82, 9.8], [-6.12, 0.0, 9.82], [-8.56, 0.0, 9.82], [-9.78, 2.19, 10.53], [-7.34, 7.45, 10.53], [-9.78, 6.43, 11.43], [-7.34, 3.2, 11.43], [-9.78, 8.89, 11.95], [-7.34, 0.74, 11.95], [-7.34, 5.56, 12.45], [-4.89, 4.08, 12.45], [-7.34, 8.02, 13.0], [-4.89, 1.61, 13.0], [-7.34, 2.66, 13.87], [-4.89, 6.97, 13.87], [-8.56, 0.0, 14.61], [-6.12, 0.0, 14.61], [-8.56, 4.82, 14.61], [-6.12, 4.82, 14.61], [-7.33, 6.96, 15.35], [-0.01, 2.68, 15.35], [-7.33, 1.6, 16.18], [-0.01, 8.03, 16.18], [-7.34, 4.11, 16.78], [-0.0, 5.53, 16.78], [-4.9, 0.77, 17.23], [-7.34, 8.81, 17.2], [-4.85, 3.23, 17.89], [-7.38, 6.39, 17.88], [-4.91, 7.37, 18.71], [-7.37, 2.14, 18.56], [-6.12, 4.81, 19.48], [-8.56, 4.82, 19.6], [-6.16, 9.51, 19.33], [-8.56, 9.63, 19.32], [0.0, 2.15, 20.26], [-7.34, 7.48, 20.25], [-8.56, 3.21, 31.83], [-0.41, 1.6, 30.58], [-8.56, 3.21, 29.32], [-0.41, 1.6, 28.02], [-8.56, 3.21, 26.74], [-0.4, 1.62, 25.45], [-8.55, 3.22, 24.01], [-0.47, 1.56, 22.83], [-7.41, 3.03, 20.96], [-8.56, 6.42, 31.83], [-0.41, 4.82, 30.58], [-8.56, 6.42, 29.32], [-0.41, 4.81, 28.02], [-8.56, 6.42, 26.74], [-0.39, 4.81, 25.43], [-8.58, 6.42, 24.01], [-0.42, 4.77, 22.79], [-9.71, 6.61, 20.96], [-8.56, 9.63, 31.83], [-0.41, 8.03, 30.58], [-8.56, 9.63, 29.32], [-0.41, 8.03, 28.02], [-8.56, -0.0, 26.74], [-0.4, 8.02, 25.46], [-8.56, 9.63, 24.15], [-0.47, 8.05, 22.89], [-8.56, -0.0, 21.67], [-5.3, 3.21, 31.83], [-6.93, 1.6, 30.58], [-5.3, 3.21, 29.32], [-6.93, 1.6, 28.02], [-5.3, 3.21, 26.74], [-6.95, 1.62, 25.46], [-5.35, 3.23, 24.15], [-6.87, 1.59, 22.89], [-5.13, 3.61, 21.63], [-5.3, 6.42, 31.83], [-6.93, 4.82, 30.58], [-5.3, 6.42, 29.32], [-6.93, 4.81, 28.02], [-5.3, 6.42, 26.74], [-6.95, 4.83, 25.43], [-5.32, 6.42, 24.12], [-6.93, 4.86, 22.79], [-5.11, 6.55, 21.33], [-5.3, 9.63, 31.83], [-6.93, 8.03, 30.58], [-5.3, 9.63, 29.32], [-6.93, 8.03, 28.02], [-5.3, -0.0, 26.74], [-6.94, 8.02, 25.45], [-5.28, 9.62, 24.17], [-6.88, 8.07, 22.83], [-5.22, 9.59, 21.66], [-2.04, 3.21, 31.83], [-3.67, 1.6, 30.58], [-2.04, 3.21, 29.32], [-3.67, 1.6, 28.02], [-2.04, 3.21, 26.74], [-3.67, 1.62, 25.46], [-2.02, 3.21, 24.12], [-3.66, 1.63, 22.9], [-2.24, 3.08, 21.33], [-2.04, 6.42, 31.83], [-3.67, 4.82, 30.58], [-2.04, 6.42, 29.32], [-3.67, 4.81, 28.02], [-2.04, 6.42, 26.74], [-3.67, 4.82, 25.5], [-1.99, 6.4, 24.15], [-3.67, 4.82, 22.99], [-2.21, 6.02, 21.63], [-2.04, 9.63, 31.83], [-3.67, 8.03, 30.58], [-2.04, 9.63, 29.32], [-3.67, 8.03, 28.02], [-2.04, -0.0, 26.74], [-3.67, 8.01, 25.46], [-2.07, 0.01, 24.17], [-3.68, 8.0, 22.9], [-2.12, 0.04, 21.66]], "largest_force_eV_per_A": 0.054}, "notes_on_the_results": {"warnings": ["The joined cell has rearranged, moving an atom of Si in WSi₂ by 1.3 Å, and another search could end elsewhere."]}, "run_times": ["structure search with the learned potential PET-MAD and D3 (177 atoms): 524 s on 16 vCPUs (AMD EPYC).", "r²SCAN+rVV10 relaxation of a slab in our DFT code, 7 runs (81 to 177 atoms): 85 to 1,112 s each on 16 vCPUs (AMD EPYC, Intel Xeon).", "r²SCAN+rVV10 single point of a slab in our DFT code, 3 runs (177 atoms): 250 to 430 s each on 60 vCPUs (Intel Xeon).", "r²SCAN+rVV10 single point of a slab in our DFT code, 4 runs (81 to 96 atoms): 69 to 187 s each on 16 vCPUs (AMD EPYC, Intel Xeon)."]}